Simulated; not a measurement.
{"formula": "CsBr", "space_group": "Pm-3m", "property": "the electronic and static permittivities, Born charges and optical vibrations at Γ", "method": {"name": "the dielectric response, starting from the crystal as relaxed in HSE06", "program": "our DFT code", "run_in": "HSE06", "as_run": ["Our DFT code calculated the response to a field and the vibrations at Γ by perturbation theory in HSE06, for the relaxed crystal."], "by_quantity": ["birefringence: HSE06, of the electrons alone, at long wavelengths; in size", "refractive index: HSE06, of the electrons alone, at long wavelengths"], "in_general": "Perturbation theory gives the electronic permittivity and, except in most magnets, the Born charges. Where it can't take the ground state's functional, another stands in. Harmonic vibrations give the ions' part. Against measurements, r²SCAN's electronic permittivity was typically 5% off (HSE06's 2%), at worst 31% high or 66% low, and the top frequency 3%. Across 120 crystals, r²SCAN's static permittivity was typically 4% off below 20, and 21% above. Our DFT code gives the electrons' response and force constants. A repeat uses VASP. Our own scripts take slopes where runs give only forces or Berry phases, impose symmetry and sum rules, find the modes, and apply Gonze and Lee's formulas."}, "notes": ["Our DFT code calculated the response to a field and the vibrations at Γ by perturbation theory in HSE06, for the relaxed crystal."], "structure": {"cell": {"a": 4.357}, "sites": [["Cs", "1a", 0, 0, 0], ["Br", "1b", 0.5, 0.5, 0.5]], "relaxed_in": "HSE06", "starting_structure": "a measured one from the Crystallography Open Database"}, "values": {"electronic_permittivity": 2.8, "static_permittivity": 8.6, "refractive_index": 1.673, "birefringence": 0, "lowest_optical_vibration_at_Γ_in_cm⁻¹": 59, "highest_vibration_at_Γ_without_the_longitudinal_shift_in_cm⁻¹": 59, "highest_vibration_at_Γ_with_the_longitudinal_shift_in_cm⁻¹": 104}, "notes_on_the_results": {"notes": ["Electronic permittivity ε∞, with the ions held: 2.80. Well below the gap and above the vibrations, the mean gives a refractive index of 1.673.", "Born charges in e, as means over directions: Cs +1.31, Br −1.31.", "Static permittivity, with the ions free and the cell held: 8.60. The ions' part comes from the vibration at 59 cm⁻¹, whose kinetic energy is 62% Br and 38% Cs.", "Optical vibrations at Γ, without the longitudinal shift, in cm⁻¹: 59* (×3). Those marked * are infrared-active. With the field that a long polar wave brings, the highest frequency in any direction is 104 cm⁻¹."]}, "run_times": {"this_calculation": ["Our DFT code, HSE06 DFPT Γ-point phonons with their ground state (2 atoms, 108 k-points): 56 s on 16 vCPUs (Intel Xeon).", "Our DFT code, HSE06 single point (2 atoms, 32 k-points): 3 s on 16 vCPUs (Intel Xeon).", "Our DFT code, HSE06 DFPT permittivity and Born charges with their ground state (2 atoms, 32 k-points, 32-point k-mesh for the field's response in a reduced basis, 3×3×3 k-mesh for the exact exchange in that response): 30 s on 16 vCPUs (Intel Xeon).", "Together these used 24 vCPU-minutes."]}}